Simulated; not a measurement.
{"formula": "CaMn3Br8", "space_group": "R-3m", "property": "magnetic ground state among collinear orders", "method": {"name": "r²SCAN+U+rVV10 (U = 1.7 eV on Mn)", "program": "dft", "known_error": "On oxides and halides with a U in our tests, it told rightly whether a magnet has a net moment or is an antiferromagnet in 158 of 184, missed measured ordered moments by 0.3 μB on average, and gave an order to 10 of 11 that really have none. Its competing phases and elements may have used any of our builds. Put on one zero, their energies agreed within 0.13 meV per atom in nine of ten, but about one magnetic run in fifty ended in another state."}, "notes": ["The moments are spins alone, and a site's is that within a sphere whose radius is about 0.4 of its atom's shortest bond.", "A label such as Br2 counts that element's sites, in the structure's order.", "In our tests on five chlorides and bromides, the gap in r²SCAN with a U was up to 1.5 eV too narrow."], "caution": "Some of these results are doubtful; see the notes after them.", "values": {"magnetic_order": "antiferromagnetic", "kind_of_order_is_decided_in_this_method": true, "net_moment_μB_per_formula_unit": 0.0, "site_moments_μB": {"Mn": [4.57, -4.57], "Br2": [0.04, -0.04], "Br1": [0.06, -0.06]}, "list_of_orders": [{"order": "the ground state's order (spins opposed in none of the Mn–Mn pairs at 3.95 Å, all at 6.68 Å and none at 6.84 Å)", "energy_meV_per_magnetic_atom": -0.8}, {"order": "parallel spins", "energy_meV_per_magnetic_atom": 0}, {"order": "spins opposed in 2/3 of the Mn–Mn pairs at 3.95 Å, 1/3 at 6.68 Å and 1/3 at 6.84 Å", "energy_meV_per_magnetic_atom": 0.8}, {"order": "spins opposed in 2/3 of the Mn–Mn pairs at 3.95 Å, 2/3 at 6.68 Å and 1/3 at 6.84 Å", "energy_meV_per_magnetic_atom": 1.1}]}, "structure": {"cell": {"a": 7.894, "c": 18.83}, "sites": [["Ca", "3a", 0, 0, 0], ["Mn", "9e", 0.5, 0, 0], ["Br", "6c", 0, 0, 0.2534], ["Br", "18h", 0.1584, 0.8416, 0.5849]], "relaxed_in": "r²SCAN+U+rVV10 (U = 1.7 eV on Mn)", "starting_structure": "a guess, made by putting other elements into another crystal's structure, and relaxing or resizing it with learned potentials"}, "ground_state": {"method": "r²SCAN+U+rVV10", "program": "dft", "energy_above_hull_meV_per_atom": 12}, "notes_on_the_results": {"notes": ["By their coarse meshes of k-points, the list's energies can be several meV off.", "The crystal's relaxation began in space group C2/m with 12 atoms in the primitive cell, and ended within 0.03 Å of the higher symmetry of space group R-3m.", "Spins are parallel out to 3.95 Å, and opposed in all of the Mn–Mn pairs at 6.68 Å and in none at 6.84 Å. The spins form alternating (001) layers, 6.3 Å apart.", "This is the lowest state found from 11 collinear starts. The list's distances and energies, per Mn, are from rougher runs with fewer k-points, on the structure relaxed from parallel spins. With the two compared states relaxed and with the full k-points, this state lies 0.8 meV per Mn below parallel spins. The list leaves out further states, from +1.4 up."]}}